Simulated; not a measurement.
{"formula": "Ga4Sb3As", "space_group": "I-42m", "property": "point defect", "of": {"defect": "As on Sb's site", "site": ["Sb", "4d", 0, 0.5, 0.25]}, "method": {"name": "HSE06 supercell at one k-point, with the atoms held where r²SCAN+rVV10 left them after a search in PBEsol, and corrected for its size", "program": "VASP 6.6.1, with our DFT code for the band gap and the permittivities, and pydefect 0.10.1 for the correction", "known_error": "This sort of defect wasn't checked systematically, but donors' levels deeper than 0.1 eV were 0.3 eV from measured ones on average, and anion vacancies' 0.5 eV."}, "notes": ["An electron that might trap itself beside it wasn't sought. Only the nearest neighbours are listed, so longer bonds may be left out.", "The remaining notes are on the crystal's structure and ground state.", "Without spin–orbit coupling, a narrow gap in r²SCAN+rVV10 of a compound of Sb, Te, Hg or Tl can be too wide as well as too narrow.", "With spin–orbit coupling a gap in r²SCAN+rVV10 is usually too narrow, so it needn't be nearer the real one than the gap without."], "structure": {"cell": {"a": 5.991, "c": 11.97}, "sites": [["Ga", "8i", 0.2371, 0.2371, 0.3794], ["Sb", "2a", 0, 0, 0], ["Sb", "4d", 0, 0.5, 0.25], ["As", "2b", 0, 0, 0.5]], "relaxed_in": "r²SCAN+rVV10", "starting_structure": "a calculated one from the Open Quantum Materials Database"}, "values": {"host_band_gap_eV": 0.87, "stable_charges": [0], "transition_levels": []}, "ground_state": {"method": "r²SCAN+rVV10", "program": "our DFT code", "energy_above_hull_meV_per_atom": 15, "magnetic_order": "none"}, "notes_on_the_results": {"notes": ["Charges from +2 to −2 were calculated, in a supercell of 48 atoms whose images lie 11.2 Å apart. There, at one mean-value k-point, away from Γ, VASP relaxed 13 defect structures with PBEsol, and then, with r²SCAN+rVV10, the best at each charge that the defect held. A relaxation stops, often at its first step in the second functional, once it is predicted to gain under 4 meV more in the first or 8 meV in the second, and that gain is counted. One that runs out of steps may have up to 50 meV left. The size correction (after Kumagai and Oba) uses a static permittivity of 14.6, from our DFT code's perturbation theory with r²SCAN. That functional gives this crystal a direct gap of only 0.52 eV, so the permittivity is a rough one, from a coarse k-mesh that avoids the points of high symmetry. Of two sites it is on the one that is lowest at a charge of 0, by 0.13 eV in PBEsol. Its other charges were started only there, and on another site its levels may differ.", "VASP then ran HSE06 on one of the defect's structures and on the perfect cell, with the atoms held. Those are the states that were stable in r²SCAN or might become so, and the hybrid hasn't tested any other charge. The valence-band top is the perfect cell's highest level, moved by r²SCAN's step from its k-point to the true top, and the gap of 0.9 eV is HSE06's by our DFT code. These values leave out spin–orbit coupling, which narrows the ground state's gap by 0.19 eV.", "The defect is neutral at every Fermi level, with no level found in the gap. No positive state was found to be stable in the gap. No negative state was found to be stable in the gap.", "Counting from the valence-band top, the study from r²SCAN+rVV10's energies, in the same gap, has no level in the gap.", "At a charge of 0, it has 4 Ga at 2.49 Å, where Sb had 4 Ga at 2.63 Å."]}, "run_times": {"this_property": ["Our DFT code, r²SCAN single point, 2 runs (8 atoms): 8 s (75 k-points) and 8 s (200 k-points) on 4 vCPUs (Intel Xeon 6975P-C).", "Our DFT code, r²SCAN single point with band energies, 3 runs (8 atoms): from 7 s (147 k-points, bands at 3 k-points) to 19 s (147 k-points, bands at 70 k-points) on 4 vCPUs, summing to 34 s.", "Our DFT code, HSE06 single point with band energies (8 atoms, 75 k-points, bands at 1 k-point): 43 s on 16 vCPUs (AMD EPYC).", "Our DFT code, r²SCAN DFPT permittivity and Born charges with their ground state (8 atoms, 75 k-points): 12 min on 4 vCPUs (AMD EPYC).", "Our DFT code, r²SCAN DFPT Γ-point phonons with their ground state (8 atoms, 75 k-points): 5.8 min on 16 vCPUs (AMD EPYC).", "pydefect, finite-size charge corrections, 11 runs: 2 s each on 4 vCPUs, summing to 22 s.", "Its runs, timed or not, include those on the perfect crystal, and the semilocal search for the defect's structures."]}}